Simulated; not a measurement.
{"formula": "MnO", "space_group": "Fm-3m", "property": "the elastic constants, and the bulk, shear and Young's moduli", "method": {"name": "small strains, starting from the crystal as relaxed in r²SCAN", "program": "VASP 6.6.1", "run_in": "r²SCAN", "as_run": ["VASP strained the relaxed crystal, in r²SCAN."], "in_general": "The cell is strained slightly along each independent direction, its atoms are relaxed, and the elastic constants are read from the stresses, in the ground state's own method and magnetic order. The moduli are Hill's means for a dense polycrystal at 0 K. They say how a perfect crystal gives at first, and nothing of when it yields or breaks. Our DFT code, VASP or ABINIT gives the forces and stresses, and our own scripts fit the constants to them. Outside our DFT code they also relax the atoms, and they correct VASP's stress for its cutoff."}, "notes": ["VASP strained the relaxed crystal, in r²SCAN."], "structure": {"cell": {"a": 4.415}, "sites": [["Mn", "4a", 0, 0, 0], ["O", "4b", 0.5, 0.5, 0.5]], "relaxed_in": "r²SCAN", "starting_structure": "a measured one from the Crystallography Open Database"}, "values": {"bulk_modulus_in_GPa": 164, "shear_modulus_in_GPa": 62, "Young's_modulus_in_GPa": 164}, "notes_on_the_results": {"notes": ["Elastic constants in GPa (atoms relaxed under strains of about 1%, averaged over magnetic domains): C₁₁ = 228, C₁₂ = 132, C₄₄ = 73.0.", "A polycrystal, by Hill's mean: bulk modulus 164 GPa, shear modulus 61.7 GPa, Young's modulus 164 GPa, Poisson's ratio 0.33."]}, "run_times": {"this_calculation": ["The learned potential PET-OMat, finite-difference Hessian to precondition DFT's relaxation, 5 runs (4 atoms): 1 s each on 4 vCPUs (AMD EPYC), summing to 5 s.", "VASP, r²SCAN relaxation in a fixed cell for the elastic constants, 5 runs (4 atoms, 500 k-points, spin-polarised, 1 step): 49 s to 1.8 min each on 16 vCPUs, summing to 6.4 min.", "Together these used 1.7 vCPU-hours."]}}